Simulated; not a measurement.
{"step": "CH3* → CH2* + H*", "face": "NiSi(010)", "about": "Part of a network of reactions for the thermal atomic layer deposition of NiSi on itself. The slab was cut from the crystal at rev-vdW-DF2's lattice (a = 5.156, b = 3.364, c = 5.600 Å), and is 6.7 Å thick, with its lowest 40% of atoms held and Ni and Si outermost. In rev-vdW-DF2 its surface energy is 16% above that of the lowest face that was tried, (111), at chemical potentials midway between those of the film's equilibria with its two neighbouring solids. In rev-vdW-DF2's tests of this slab with Cl, CO and an adatom, a finer k-mesh than the energies' moved an energy of adsorption by up to 0.01 eV (0.9%), a wider cell (where the site was the same) by 0.05 eV (3.9%), and more held layers by 0.03 eV (2.3%), where the percentages are of those energies' mean size. Large adsorbates in the wide cell also shift the top atoms sideways, by up to 0.5 Å, which those tests don't cover. ", "method": "Plane-wave PAW DFT in our DFT code. rev-vdW-DF2 made the structures and vibrations, from starts that learned potentials proposed, and r²SCAN+rVV10, optB88-vdW and RPBE are single points on those structures. optB88-vdW is close kin to rev-vdW-DF2, so their agreement shows little, and RPBE has no dispersion, so it binds large fragments too weakly. A star marks what is adsorbed. Each fragment is alone in its cell on a clean face, where a film that grows is crowded and rough. Energies are electronic, with no zero-point energy unless they say so. The slab is Ni40Si40, with its lowest 32 atoms held, in a cell of 1.16 nm² by 22.5 Å, with a dipole correction. Its k-mesh is 2×2 shifted for structures and 3×3 shifted for energies, which are extrapolated from a Gaussian smearing of 0.2 eV. Each energy had a search for lower electronic states. rev-vdW-DF2's also tested for a magnet, and the other methods have spin only where it found one. Wavenumbers are with the slab held still, so by the reduced mass the stretch of a bond to one of its atoms is too low, by up to about half where that atom is much the lighter. Reactants and products are each at their lowest found, and apart, from runs that aren't among those timed here. Atoms count as bonded within 1.22 times the sum of their covalent radii plus 0.1 Å, and hollows of different stacking aren't told apart.", "search": "The learned potential PET-MAD began 18 scans and 40 guesses with the bonds half made, and refined the lowest, which it also tried at 24 other places. Another learned potential climbed from 32 copies of the lowest tops. DFT tried 4 of the lowest paths, and a lower one may exist. Moves between sites and conformers are taken to be faster than the step. One calculator jumped between all these structures, which is the likely cause of any warning on its trajectory's energy.", "known_errors": ["Against 15 barriers of small molecules on Ru, Rh, Ir and NiAl, derived from measurements (three are those of functionals that match molecular beams, one of them RPBE), the mean absolute error was 0.41 eV (46% of the mean size) in rev-vdW-DF2, 0.50 (55%) in r²SCAN+rVV10, 0.35 (39%) in optB88-vdW and 0.16 (18%) in RPBE. On average rev-vdW-DF2 put the 7 from the gas 0.56 eV (77%) too low, the 5 splittings on the surface 0.29 eV (31%) too low and the 3 recombinations 0.28 eV (22%) too high. In rev-vdW-DF2, 29 differences between them of over 0.2 eV (0.87 on average) were 58% off, and 86% had the right sign. So rev-vdW-DF2 missed our pass mark (0.2 eV and 25%, with differences under 50% off and 85% right in sign). RPBE met it. Trends between faces are barely tested. No measured case had a halogen, a precursor or a large ligand, or was on Mo or a silicide.", "A random 162 steps were searched again on PET-MAD alone, about three times as hard and from another seed. In rev-vdW-DF2 its top was over 0.1 eV lower (about 14% of a typical barrier) in 24, and that much higher in 11. Only 10 of the lower ones were converged saddles that lead to the products, and those were at most 0.5 eV lower.", "As a test of the program alone, VASP made r²SCAN+rVV10 single points on the same structures for 1099 steps of smaller fragments without spin. Its barriers differed from our DFT code's by a mean 0.004 eV (0.6% of their mean size), and by at most 0.03."], "outcome": "The top is a saddle that was converged on DFT's forces, with a negative curvature along its mode. DFT relaxations from its two sides gave the structures before and after it. Those could stop at 0.05 eV/Å, so either may be a shelf and no true minimum.", "top_above_the_reactants_eV": {"rev-vdW-DF2": 1.44, "r²SCAN+rVV10": 1.55, "optB88-vdW": 1.51, "RPBE": 1.55, "range": "0.11 eV, 7% of their mean size (0.11 eV without RPBE)"}, "reaction_energy_eV": {"rev-vdW-DF2": -0.01, "r²SCAN+rVV10": -0.12, "optB88-vdW": -0.01, "RPBE": 0.09, "range": "0.21 eV, of values near zero (0.11 eV without RPBE)", "signs": "differ, but only by RPBE's"}, "rates": {"about": "By transition-state theory, at kT/h over the highest in free energy of the top and the two sides, with no tunnelling, diffusion or count of equivalent paths. Where two fragments meet, a constant is per site, and is to be multiplied by both coverages. The adsorbate's atoms vibrate harmonically on a rigid slab, with imaginary modes and those under 50 cm⁻¹ raised to that, which understates the entropy of what is loosely bound.", "°C": [200, 300, 400], "forward": {"rev-vdW-DF2_zero_point_change_to_the_top_eV": -0.15, "rev-vdW-DF2_prefactor_over_the_top_at_300_°C_per_s": "2.1e+12", "log10_rate_constant_per_s": {"rev-vdW-DF2": [-1.4, 1.0, 2.7], "r²SCAN+rVV10": [-2.6, 0.0, 1.9], "optB88-vdW": [-2.2, 0.3, 2.2], "RPBE": [-2.6, 0.0, 1.9], "range": [1.2, 1.0, 0.8], "range_without_RPBE": [1.2, 1.0, 0.8]}}, "backward": {"rev-vdW-DF2_zero_point_change_to_the_top_eV": -0.05, "rev-vdW-DF2_prefactor_over_the_top_at_300_°C_per_s": "7.7e+12", "log10_rate_constant_per_s": {"rev-vdW-DF2": [-2.0, 0.6, 2.5], "r²SCAN+rVV10": [-4.4, -1.3, 0.8], "optB88-vdW": [-2.8, 0.0, 1.9], "RPBE": [-2.1, 0.5, 2.4], "range": [2.4, 1.9, 1.7], "range_without_RPBE": [2.4, 1.9, 1.7]}}}, "in_rev-vdW-DF2": {"apart": {"CH3*": "C to 1 Si", "CH2*": "C to 2 Si", "H*": "H to 1 Si"}, "along_the_path": {"before": {"eV_against_the_top_on_the_structures_mesh": -1.44, "parting_C1–H2_Å": 1.1, "bonded": "C to 1 Si"}, "top": {"eV_against_the_top_on_the_structures_mesh": 0.0, "parting_C1–H2_Å": 1.67, "bonded": "C to 1 Ni and 1 Si; H to 1 Ni"}, "after": {"eV_against_the_top_on_the_structures_mesh": -1.06, "parting_C1–H2_Å": 3.17, "bonded": "C to 2 Si; H to 2 Ni"}}, "at_the_top": {"bonds_to_the_slab_Å": {"C1–Si(s)": [1.9], "C1–Ni(s)": [2.24], "H2–Ni(s)": [1.58]}, "own_bonds_Å": {"C1–H3": 1.1, "C1–H4": 1.1}, "bader_charge_e": -0.84, "bader_charges_e": {"C1": -0.86, "H2": -0.05, "H3": 0.04, "H4": 0.03}, "work_function_eV": {"clean": 5.01, "with_it": 4.79}, "d_band_centre_of_the_bonded_atoms_when_clean_eV": -1.77, "largest_move_of_a_slab_atom_Å": 0.31, "wavenumbers_cm-1": "908i 235 323 512 565 650 820 961 1337 1557 2942 2993", "structure_Å": "C1 0.00 0.00 1.38; H2 1.38 0.81 0.92; H3 0.06 0.79 2.15; H4 -0.12 -0.95 1.92; Si(s) -1.33 0.32 0.06; Ni(s) 1.77 -0.49 0.11"}}, "run_times": ["a search for a fragment's poses with the learned potential PET-MAD (84 atoms): 169 s on 16 vCPUs (Intel Xeon).", "a search for a step's saddles with the learned potential PET-MAD (84 atoms): 1,298 s on 16 vCPUs (Intel Xeon).", "rev-vdW-DF2 search for a saddle and its ends in our DFT code, with the learned potential PET-MAD choosing the steps, 2 runs (84 atoms): 604 to 787 s each on 16 vCPUs (AMD EPYC, Intel Xeon).", "rev-vdW-DF2 relaxation of a slab in our DFT code (80 atoms): 40 s on 16 vCPUs (Intel Xeon).", "rev-vdW-DF2 single point on a slab in our DFT code, with a search for lower electronic states, 3 runs (80 to 84 atoms): 25 to 538 s each on 16 vCPUs (AMD EPYC, Intel Xeon).", "r²SCAN+rVV10 single point on a slab in our DFT code, with a search for lower electronic states, 2 runs (80 to 84 atoms): 167 to 243 s each on 16 vCPUs (AMD EPYC, Intel Xeon).", "optB88-vdW single point on a slab in our DFT code, with a search for lower electronic states, 2 runs (80 to 84 atoms): 48 to 70 s each on 16 vCPUs (AMD EPYC, Intel Xeon).", "RPBE single point on a slab in our DFT code, with a search for lower electronic states, 2 runs (80 to 84 atoms): 28 to 40 s each on 16 vCPUs (AMD EPYC).", "searches for saddles and their ends with a learned potential, and not DFT (84 atoms): 16 s on one shared H100.", "rev-vdW-DF2 force constants of an adsorbate by finite differences in our DFT code (84 atoms): 705 s on 16 vCPUs (AMD EPYC)."]}